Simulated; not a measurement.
{"formula": "Cd2ZnS3", "space_group": "Imm2", "property": "dielectric response", "method": {"name": "r²SCAN perturbation theory, at 0 K", "program": "dft", "known_error": "In our tests against measurements, in r²SCAN, electronic permittivities of main-group and closed-shell compounds were typically 4% too high (65 crystals), and static ones under 20 were 4% off (85, mostly measured at room temperature)."}, "notes": ["The indices and the reflectance, at normal incidence, hold well below the gap and above the vibrations, and the polarisability is by Clausius and Mossotti's relation. A single permittivity is a mean over directions, and the single index and the reflectance follow from the mean electronic permittivity. The principal indices are listed lowest first, and the birefringence is their spread.", "Tensors have x along a and y in the plane of a and b, and a Born tensor is that of the atom at its site's listed position, with a row for each direction of the field. An element's sites are numbered in the structure's order.", "The listed frequencies are harmonic, at Γ and transverse, with each degenerate set given once. Stability away from Γ wasn't calculated.", "The static permittivity is for a cell that keeps its shape, so it leaves out any part from a piezoelectric strain.", "The remaining notes are on the crystal's structure and ground state.", "The gap in r²SCAN is typically 20 to 30% too narrow, by our tests."], "caution": "Some of these results are doubtful; see the notes after them.", "values": {"static_permittivity": 9.05, "electronic_permittivity": 5.51, "ionic_permittivity": 3.54, "refractive_index": 2.35, "principal_refractive_indices": [2.337, 2.35, 2.352], "birefringence": 0.015, "reflectance_below_the_gap": 0.162, "electronic_polarisability_Å3_per_formula_unit": 20.0, "static_permittivity_tensor": [[9.17, 0, 0], [0, 9.04, 0], [0, 0, 8.94]], "electronic_permittivity_tensor": [[5.46, 0, 0], [0, 5.53, 0], [0, 0, 5.52]], "born_charges_e": [{"site": "Cd", "mean": 2.17, "tensor": [[2.11, 0, 0], [0, 2.18, -0.03], [0, 0.05, 2.22]]}, {"site": "Zn", "mean": 2.07, "tensor": [[2.16, 0, 0], [0, 2.07, 0], [0, 0, 1.96]]}, {"site": "S1", "mean": -2.13, "tensor": [[-2.27, 0, 0], [0, -2.01, 0], [0, 0, -2.12]]}, {"site": "S2", "mean": -2.14, "tensor": [[-2.06, 0, 0], [0, -2.21, 0.07], [0, 0.07, -2.14]]}], "infrared_active_frequencies_cm-1": [71, 83, 91, 151, 157, 235, 244, 245, 268, 273, 296, 310, 313], "permittivity_that_each_adds": [0.01, 0.01, 0.02, 0.06, 0.02, 1.21, 1.1, 1.06, 0.01, 0.0, 0.0, 0.01, 0.03], "other_optical_frequencies_cm-1": [52, 262], "highest_polar_longitudinal_frequency_cm-1": 325}, "structure": {"cell": {"a": 4.013, "b": 12.119, "c": 5.743}, "sites": [["Cd", "4d", 0, 0.3368, 0], ["Zn", "2a", 0, 0, 0.0013], ["S", "2b", 0, 0.5, 0.7219], ["S", "4d", 0, 0.1578, 0.7689]], "relaxed_in": "r²SCAN", "starting_structure": "a calculated one from the Alexandria database"}, "ground_state": {"method": "r²SCAN", "program": "dft", "energy_above_hull_meV_per_atom": 12, "magnetic_order": "none"}, "notes_on_the_results": {"notes": ["The k-mesh may be coarse for the vibrations. It wasn't refined further, since a small error in their forces would change the static permittivity by under 4%.", "Of the 3.54 that the ions add to the mean permittivity, 1.21 comes from the vibration at 235 cm⁻¹ (kinetic energy 74% S, 14% Cd and 12% Zn), 1.10 from that at 244 cm⁻¹ (74% S, 13% Zn and 13% Cd) and 1.06 from that at 245 cm⁻¹ (73% S, 15% Zn and 12% Cd). The polar vibrations' mean frequency, weighted by what each adds and taken over inverse squares, is 240 cm⁻¹. That leaves out those under 157 cm⁻¹, which together add only 0.09.", "The lowest optical vibration's kinetic energy is 87% Cd and 13% S, and the highest one's 89% S."]}, "run_times": {"this_property": ["r²SCAN DFPT Γ-point phonons, permittivity and Born charges with their ground state (6 atoms, 120 k-points, 540-point k-mesh for the density and further k-points of its own for the field's response): 2.2 min on 4 vCPUs (Intel Xeon 6975P-C)."]}}